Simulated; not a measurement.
{"formula": "Co5CrO12", "space_group": "P-1", "property": "band gap", "method": {"name": "HSE06, without phonons or spin–orbit coupling", "program": "dft", "known_error": "In our tests on 44 magnetic insulators of 3d metals, HSE06 missed the measured gap, mostly an edge of absorption, by 0.7 eV on average, and was usually too wide."}, "notes": ["The remaining notes are on the crystal's structure and ground state.", "r²SCAN+U+rVV10 can choose the wrong magnetic order, or give one to a crystal that really has none.", "With a U, an order of the d orbitals can distort a crystal far more than it really does."], "caution": "The crystal's structure or ground state is in some doubt; see the notes after the results.", "values": {"band_gap_eV": 2.16, "gap_type": null, "least_direct_gap_eV": null, "sizes_of_the_largest_moments_within_atomic_spheres_μB": {"Cr": 1.67, "Co": 1.06}}, "structure": {"cell": {"a": 4.851, "b": 4.851, "c": 8.863, "alpha": 84.59, "beta": 79.83, "gamma": 61.06}, "sites": [["Co", "1a", 0, 0, 0], ["Co", "2i", 0.1665, 0.6665, 0.5], ["Co", "2i", 0.3333, 0.3334, 0.0001], ["Cr", "1f", 0.5, 0, 0.5], ["O", "2i", 0.0341, 0.668, 0.894], ["O", "2i", 0.1241, 0.3394, 0.6095], ["O", "2i", 0.1961, 0.0064, 0.3917], ["O", "2i", 0.2995, 0.6654, 0.106], ["O", "2i", 0.3674, 0.0015, 0.8936], ["O", "2i", 0.4703, 0.66, 0.6083]], "relaxed_in": "r²SCAN+U+rVV10 (U = 2.3 eV on Co and 1 eV on Cr)", "starting_structure": "a calculated one from the Alexandria database"}, "ground_state": {"method": "r²SCAN+U+rVV10", "program": "dft", "energy_above_hull_meV_per_atom": 224, "band_gap_eV": 0.97, "magnetic_order": "antiferromagnetic", "kind_of_order_is_decided_in_this_method": false}, "notes_on_the_results": {"notes": ["Whether the gap is direct is left open, since the calculated cell, of 36 atoms, is nearly 6 copies of a smaller one, whose bands it folds together.", "The remaining notes are on the crystal's structure and ground state.", "The crystal's relaxation began in space group C2/m with 18 atoms in the primitive cell, and didn't keep that symmetry.", "The magnetic order is undecided, since the lowest states are too close to rank with confidence.", "In rougher runs, whose k-points may differ, another magnetic order lies only 0.3 meV per Co or Cr atom below the one that is given, and has a gap in r²SCAN+U+rVV10 that is about 0.3 eV narrower."]}, "run_times": {"this_property": ["HSE06 single point with band energies (36 atoms, 30 k-points, bands at 11 k-points, spin-polarised): 2.0 min on 32 vCPUs (AMD EPYC)."]}}